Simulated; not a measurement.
{"formula": "Zr4TiZn", "space_group": "Cmmm", "property": "plasma frequency and Fermi velocity", "method": {"name": "r²SCAN", "program": "The DFT code and BoltzTraP2 26.3.1", "known_error": "In our tests on 28 metals, its plasma frequencies missed the measured ones by 13% in the median and were mostly too high, most of all in the magnets Fe and FeSn, at 1.7 and 2.6 times the measured."}, "notes": ["BoltzTraP2 interpolated the bands from 688 irreducible k-points. The sums over the Fermi surface are at 300 K, without spin–orbit coupling. The plasma frequency is Drude's, unscreened. All electrons are taken to have one mean free path λ, which isn't calculated. Correlations that make electrons heavier are left out.", "These are the figures of the magnetic order that is given, and can change much with that order.", "The remaining notes are on the crystal's structure and ground state.", "r²SCAN can give a metal moments that are too large, or that the real one lacks, and can choose the wrong order."], "structure": {"cell": {"a": 4.668, "b": 11.551, "c": 4.665}, "sites": [["Zr", "4i", 0, 0.3399, 0], ["Zr", "4j", 0, 0.1575, 0.5], ["Ti", "2a", 0, 0, 0], ["Zn", "2c", 0.5, 0, 0.5]], "relaxed_in": "r²SCAN", "starting_structure": "a calculated one from the Alexandria database"}, "values": {"plasma_frequency_eV": 3.2, "rms_fermi_velocity_1e5_m_per_s": 3.12, "resistivity_times_mean_free_path_1e-16_ohm_m2": 16.0, "lowest_plasma_frequency_eV": 3.13, "highest_plasma_frequency_eV": 3.28, "resistivity_times_mean_free_path_along_best_axis_1e-16_ohm_m2": 14.9, "resistivity_times_mean_free_path_along_worst_axis_1e-16_ohm_m2": 17.5, "spin_polarisation_of_current_percent": 14}, "ground_state": {"method": "r²SCAN", "program": "dft", "energy_above_hull_meV_per_atom": 50, "magnetic_order": "ferromagnetic"}, "notes_on_the_results": {"notes": ["The plasma frequency is 3.28 eV along c, 3.18 along a and 3.13 along b, with a root mean square of 3.20.", "The resistivity times λ is 14.9 × 10⁻¹⁶ Ω m² along c, 15.7 along a and 17.5 along b, with a harmonic mean of 16.0.", "The mean plasma frequency is 2.41 eV for the majority spin and 2.10 eV for the minority spin, which add in squares. In these sums the two spins have 0.47 and 0.37 states per eV and atom, with root-mean-square velocities of 3.16 and 3.08 × 10⁵ m/s. With one relaxation time, the current's spin polarisation is 14%, in favour of the majority spin."]}, "run_times": {"this_property": ["r²SCAN single point with band energies, 5 runs (6 atoms, 864 k-points, spin-polarised): from 15 s to 26 s (both of those: bands at 320 k-points) on 16 vCPUs, summing to 1.9 min.", "BoltzTraP2, band interpolation and Boltzmann transport, 3 runs (6 atoms, 14 bands): from 4 s (112 irreducible k-points) to 6 s (688 irreducible k-points) on 4 vCPUs (Intel Xeon), summing to 15 s.", "Together these used 31 vCPU-minutes."]}}